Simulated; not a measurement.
{"formula": "EuSe", "space_group": "Fm-3m", "property": "the elastic constants, and the bulk, shear and Young's moduli", "method": {"name": "small strains, starting from the crystal as relaxed in BLYP", "program": "our DFT code", "run_in": "BLYP", "as_run": ["Our DFT code strained the relaxed crystal, in BLYP."], "in_general": "The cell is strained slightly along each independent direction, its atoms are relaxed, and the elastic constants are read from the stresses, in the ground state's own method and magnetic order. The moduli are Hill's means for a dense polycrystal at 0 K. They say how a perfect crystal gives at first, and nothing of when it yields or breaks. Our DFT code, VASP or ABINIT gives the forces and stresses, and our own scripts fit the constants to them. Outside our DFT code they also relax the atoms, and they correct VASP's stress for its cutoff.", "caveats": ["The ground state's runs didn't search the filling of the open d or f shell, so a state of lower energy, perhaps with a gap, may have been missed."]}, "notes": ["Our DFT code strained the relaxed crystal, in BLYP."], "values": {"bulk_modulus_in_GPa": 38, "shear_modulus_in_GPa": 29, "Young's_modulus_in_GPa": 69}, "structure": {"cell": {"a": 6.256}, "sites": [["Eu", "4a", 0, 0, 0], ["Se", "4b", 0.5, 0.5, 0.5]], "relaxed_in": "BLYP", "starting_structure": "a measured one from the Crystallography Open Database"}, "notes_on_the_results": {"notes": ["Elastic constants in GPa (atoms relaxed under strains of about 2%): C₁₁ = 92.6, C₁₂ = 11.0, C₄₄ = 22.7.", "A polycrystal, by Hill's mean: bulk modulus 38.2 GPa, shear modulus 28.7 GPa, Young's modulus 68.9 GPa, Poisson's ratio 0.20."]}, "run_times": {"this_calculation": ["Our DFT code, BLYP relaxation in a fixed cell for the elastic constants, 2 runs (2 atoms, 19×19×19 k-mesh, spin-polarised, 1 step): 20 s each on 16 vCPUs.", "Our DFT code, BLYP relaxation in a fixed cell for the elastic constants (2 atoms, 19×19×19 k-mesh, spin-polarised, 1 step): 14 s on 4 vCPUs (AMD EPYC).", "Together these used 12 vCPU-minutes."]}}